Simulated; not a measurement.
{"formula": "CeCd2I8", "space_group": "C2/m", "property": "electric field gradients and quadrupole couplings", "method": {"name": "r²SCAN+rVV10", "program": "dft", "known_error": "In our tests on 74 crystals, 83 quadrupole couplings of various elements lay typically 10% from the measured ones, and within 25% four times in five, though small ones can be far off."}, "notes": ["The gradients are for atoms at rest. Vzz is the tensor's principal value of largest size. A coupling is the size of eQVzz/h, for the isotope's tabulated quadrupole moment Q (Stone, IAEA, INDC(NDS)-0833, 2021). A site's number counts its element's sites in the structure's order.", "Spin–orbit coupling is left out, which can move the gradients at and beside Ce and I. In our tests it moved some heavy elements' by next to nothing, and Bi's in Bi₂Se₃ by over half.", "The remaining notes are on the crystal's structure and ground state.", "r²SCAN leaves the 4f electron of trivalent Ce at the Fermi level, which can make an insulator a metal. A partly filled 4f shell has several states in r²SCAN, and a calculation can end in one that is up to 0.1 eV per atom above the lowest.", "The ground state's two gaps alone don't show whether spin–orbit coupling has inverted the bands."], "caution": "Some of these results are doubtful; see the notes after them.", "values": {"sites": {"Ce": {"Vzz_1e21_V_per_m2": null}, "Cd": {"Vzz_1e21_V_per_m2": -8.13, "asymmetry": 0.34}, "I1": {"Vzz_1e21_V_per_m2": 29.5, "asymmetry": 0.67, "Vzz_axis": "towards a neighbouring Cd", "isotope": "127I", "quadrupole_coupling_size_MHz": 491, "highest_NQR_line_MHz": 137}, "I2": {"Vzz_1e21_V_per_m2": 49.4, "asymmetry": 0.03, "Vzz_axis": "towards a neighbouring Cd", "isotope": "127I", "quadrupole_coupling_size_MHz": 823, "highest_NQR_line_MHz": 247}, "I3": {"Vzz_1e21_V_per_m2": 23.2, "asymmetry": 1.0, "isotope": "127I", "quadrupole_coupling_size_MHz": 386, "highest_NQR_line_MHz": 102}}}, "structure": {"cell": {"a": 15.267, "b": 8.536, "c": 7.072, "beta": 90.85}, "sites": [["Ce", "2a", 0, 0, 0], ["Cd", "4i", 0.1786, 0, 0.6079], ["I", "4i", 0.1768, 0, 0.2074], ["I", "4i", 0.3461, 0, 0.7288], ["I", "8j", 0.0742, 0.2525, 0.7459]], "relaxed_in": "r²SCAN+rVV10", "starting_structure": "a calculated one from the Alexandria database"}, "ground_state": {"method": "r²SCAN+rVV10", "program": "dft", "energy_above_hull_meV_per_atom": 106, "magnetic_order": "none"}, "notes_on_the_results": {"notes": ["In 10²¹ V/m², Vzz comes out as +2.19 (asymmetry 0.87) at Ce. That isn't given as a value, since the f shell may be partly filled, and this calculation can't be relied on for which of its orbitals are filled.", "By Löwdin's projections, I1's p orbital along the axis of Vzz holds 1.69 electrons, and the two across it 1.82 each on average; I2's p orbital along the axis of Vzz holds 1.67 electrons, and the two across it 1.95 each on average; I3's p orbital along the axis of Vzz holds 1.72 electrons, and the two across it 1.78 each on average. These counts move charge from anions to cations, so they compare only between sites with like neighbours, and to about 0.03 electron. In our tests such counts followed large changes of a gradient, but not always those of about 10%.", "Where the asymmetry is near 1, Vzz's sign and axis say little.", "The remaining notes are on the crystal's structure and ground state.", "The crystal's relaxation moved far from the starting structure.", "In r²SCAN+rVV10, a gap as narrow as this crystal's is often half the real one, or less.", "Its Ce comes out tetravalent, with no moment, which is doubtful in a compound without N, O, F or Cl: in our tests Ce was trivalent in all 30 such compounds that had a gap and a measured structure, though most of their formulas ask for that. So the real crystal, if it exists, may have moments on Ce, and then a narrower gap or none, whatever the method's usual error."]}, "run_times": {"this_property": ["r²SCAN+rVV10 single point with electric field gradients (11 atoms, 90 k-points): 41 s on 16 vCPUs (Intel Xeon).", "r²SCAN+rVV10 single point (11 atoms, 90 k-points): 59 s on 16 vCPUs (Intel Xeon).", "Together these used 27 vCPU-minutes."]}}